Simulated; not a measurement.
{"formula": "RbBr", "space_group": "Pm-3m", "property": "refractive index and optical absorption", "method": {"name": "r²SCAN+rVV10 by independent particles, moved to HSE06's gap, without excitons, local fields, phonons or spin–orbit coupling", "program": "dft", "known_error": "In our tests on 54 crystals with direct gaps over 1.2 eV, it missed the refractive index measured below the gap by 3% on average, while Abbe numbers were about a quarter too high, and absorption near the edge was often only half the measured."}, "notes": ["The onsets rest on HSE06's gap, which is too narrow in such halides, and leave out excitons, which lower a real edge and so take back part of that error. In our tests on five, that gap lay from 1.5 eV under the measured edge of absorption to 0.3 above it.", "The remaining notes are on the crystal's structure and ground state.", "The gap of a halide in r²SCAN+rVV10 is typically 25 to 35% too narrow, by our tests."], "values": {"refractive_index_at_long_wavelengths": 1.7, "electronic_permittivity": 2.91, "refractive_index_at_589_nm": 1.73, "abbe_number": 39, "onset_of_direct_absorption_at_1_per_μm_eV": 5.58, "onset_above_band_gap_eV": 0.18, "onset_of_direct_absorption_at_10_per_μm_eV": 6.49, "direct_absorption_at_589_nm_per_μm": 0, "efficiency_of_an_ideal_solar_cell_0.5_μm_thick_by_direct_absorption_percent": 0.0}, "measured": ["Measured on RbBr (Fm-3m): electronic permittivity 2.33.", "Measured on RbBr (Fm-3m): electronic permittivity 2.3.", "Measured on RbBr (Fm-3m): electronic permittivity 2.34.", "Measured on RbBr (fcc, Fm-3m): refractive index 1.5528 (at 589 nm).", "Measured on RbBr (Fm-3m): refractive index 1.525 (at 10000 nm).", "Measured on RbBr (Fm-3m): refractive index 1.553 (powder, at 589 nm, grain immersion in white light)."], "structure": {"cell": {"a": 4.076}, "sites": [["Rb", "1a", 0, 0, 0], ["Br", "1b", 0.5, 0.5, 0.5]], "relaxed_in": "r²SCAN+rVV10", "starting_structure": "a calculated one from the Materials Project"}, "ground_state": {"method": "r²SCAN+rVV10", "program": "dft", "energy_above_hull_meV_per_atom": 0, "magnetic_order": "none"}, "notes_on_the_results": {"notes": ["Every transition is moved up by 0.52 eV, which makes the least direct gap 5.57 eV, as in HSE06. The band gap in HSE06 is 5.40 eV, and without phonons nothing is absorbed between the two.", "The transition across r²SCAN+rVV10's least direct gap, at Γ, is allowed: its Kane energy 2|p|²/m is 9.15 eV, as a mean over polarisations. That is summed over the 3 transitions within about 0.03 eV of the lowest.", "Up to 13 eV, the mean ε₂, smoothed by 0.1 eV, has peaks of 6.3 at 8.1 eV, 3.5 at 9.4 eV and 5.4 at 10.4 eV."]}, "run_times": {"this_property": ["HSE06 single point with band energies (2 atoms, 5×5×5 k-mesh, bands at 2 k-points): 6 s on 16 vCPUs (AMD EPYC).", "r²SCAN+rVV10 single point with independent-particle optics, 2 runs (2 atoms, 256 k-points): 3 s (1 k-point for the optics, 8 empty bands) and 5 s (13 empty bands, k·p interpolation between the k-points) on 4 vCPUs (AMD EPYC).", "Together these used 2.1 vCPU-minutes."]}}